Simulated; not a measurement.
{"formula": "AlVW2O8", "space_group": "P2/c", "property": "surface energy and band edges", "of": {"face": "(1 1 1)", "termination": "2 O, with 2 O at 0.38 Å and 2 O at 0.58 Å beneath it as cut"}, "method": {"name": "r²SCAN+U (U = 1 eV on V and 3 eV on W) on a slab", "program": "dft", "known_error": "Magnets with a gap are untested, and on ten faces of other crystals ionisation energies were on average 0.8 eV too low in r²SCAN and 0.4 eV off in HSE06, and up to 1.7 and 1.1 too low. No slab in those tests had a U."}, "notes": ["The slab was started in the crystal's magnetic order, and no other was tried at the face.", "The band edges are the crystal's own, and leave out the face's states in the gap.", "The moments are sizes, for each element's outermost atoms, however deep those lie. Each is within a sphere whose radius is about 0.4 of its atom's shortest bond, so a change in that bond at the face changes the value by that alone.", "The slab is bare and stoichiometric. A learned potential (PET-OMat) chose its cut and starting positions, from which r²SCAN+U relaxed it, with its middle held. A reconstruction may have been missed.", "The values leave out spin–orbit coupling.", "The remaining notes are on the crystal's structure and ground state.", "The gap in r²SCAN+U may be too narrow, but a U on Mo or W can also open a gap in a crystal that is really a metal.", "The magnetic orders were compared without spin–orbit coupling, which is strong on W, and can change which is lowest.", "r²SCAN+U can choose the wrong magnetic order, or give one to a crystal that really has none."], "caution": "Some of these results are doubtful; see the notes after them.", "structure": {"cell": {"a": 5.037, "b": 5.452, "c": 10.363, "beta": 118.65}, "sites": [["Al", "2e", 0, 0.1558, 0.25], ["V", "2f", 0.5, 0.8564, 0.25], ["W", "4g", 0.2582, 0.3354, 0.002], ["O", "4g", 0.2007, 0.3754, 0.6066], ["O", "4g", 0.2121, 0.1268, 0.1416], ["O", "4g", 0.2627, 0.12, 0.866], ["O", "4g", 0.297, 0.3752, 0.3792]], "relaxed_in": "r²SCAN+U (U = 1 eV on V and 3 eV on W)", "starting_structure": "a calculated one from the Materials Project", "slab": {"atoms": 288, "thickness_A": 17.3, "surface_cell": {"a": 13.52, "b": 14.2, "gamma": 115.3}}}, "values": {"surface_energy_J_per_m2": 1.16, "ionisation_energy_eV": 5.43, "electron_affinity_eV": 4.14, "gap_at_face_eV": 0.69, "filled_surface_states_above_valence_top_eV": 0.6, "tensile_surface_stress_averaged_over_directions_N_per_m": 1.7, "outer_atoms_move_out_from_slab_middle_A": {"O": {"least": -0.2, "greatest": -0.1}}, "moment_within_spheres_of_topmost_atoms_μB": {"V": 1.56, "W": 0.38}, "their_moment_within_spheres_in_the_crystal_μB": {"V": 1.57, "W": 0.4}}, "ground_state": {"method": "r²SCAN+U", "program": "dft", "energy_above_hull_meV_per_atom": 38, "magnetic_order": "antiferromagnetic"}, "notes_on_the_results": {"notes": ["Those differ slightly, which adds to the error of any difference between the runs, and can by itself fail a check.", "A calculation of the band edges in HSE06 failed.", "The cut breaks 4.6 Al–O (1.88 to 1.98 Å), 4.6 V–O (1.98 to 1.99 Å) and 4.6 W–O (1.98 to 2.04 Å) bonds per nm², for the two new faces together.", "In the slab's middle, the orbitals that have a U started from the crystal's own filling. Near its faces they went on from a thinner slab's, which had started from that too. The free atoms were slightly shaken. Some or all of the outer V and W ions ended in another filling than the crystal's. The outer ions' other fillings weren't searched, and one may lie lower.", "The remaining notes are on the crystal's structure and ground state.", "A U works against bonds between atoms of Mo or W, and favours moments in their place. In this crystal, atoms of Mo or W have moments, and their polyhedra share edges or faces. Not all such neighbours really bond. But if these do, their moments, their couplings and the gap may be false, and a form with shorter bonds may be more stable. An oxide may also seem much more stable than it is: of 36 with such moments, the U lowered the energy above the hull in 28, and by over 100 meV per atom in 11."]}, "run_times": {"this_property": ["The learned potential PET-OMat, first guess at the structure, which DFT may not use (48 atoms): 13 s on 4 vCPUs (AMD EPYC).", "The learned potential PET-OMat, screening and relaxations of candidate slabs, 4 runs: from 2.0 min (at most 96 atoms, 1 face) to 14 min (at most 200 atoms, 10 faces) on 16 vCPUs, summing to 24 min.", "r²SCAN+U relaxation in a fixed cell, 3 runs (4 k-points, spin-polarised, cell with vacuum): from 19 min (192 atoms, 11 steps) to 29 min (192 atoms, 20 steps) on 32 vCPUs (Intel Xeon), summing to 73 min.", "r²SCAN+U relaxation in a fixed cell, 8 runs (spin-polarised): from 1.8 min (48 atoms, 24 k-points, 6 steps) to 22 min (96 atoms, 8 k-points, cell with vacuum, 12 steps) on 16 vCPUs (Intel Xeon), summing to 54 min.", "r²SCAN+U single point, 14 runs (spin-polarised): from 14 s (48 atoms, 36 k-points) to 20 min (288 atoms, 6 k-points, cell with vacuum) on 16 vCPUs (Intel Xeon), summing to 68 min.", "r²SCAN+U single point with band energies (288 atoms, 6 k-points, bands at 14 k-points, spin-polarised, cell with vacuum): 31 min on 32 vCPUs (Intel Xeon).", "r²SCAN+U single point with band energies, 2 runs (spin-polarised): 13 s (48 atoms, 16 k-points, bands at 1 k-point) and 7.1 min (96 atoms, 24 k-points, bands at 22 k-points, cell with vacuum) on 16 vCPUs (Intel Xeon).", "HSE06 single point, 2 runs (48 atoms, 16 k-points, spin-polarised): 2.2 to 3.5 min each on 16 vCPUs (Intel Xeon).", "PBEsol+U single point, 2 runs (48 atoms, 6 k-points, spin-polarised): 15 to 22 s each on 4 vCPUs (AMD EPYC).", "PBEsol+U search for the lowest filling of the orbitals (48 atoms, 6 k-points, spin-polarised, light settings): 4.9 min on 4 vCPUs (AMD EPYC).", "HSE06 single point, out of memory (192 atoms, 4 k-points, spin-polarised, cell with vacuum): 2.8 min on 16 vCPUs (Intel Xeon).", "HSE06 single point (48 atoms, 8 k-points, spin-polarised, cell with vacuum): 94 min on 16 vCPUs (Intel Xeon).", "Together these used 124 vCPU-hours.", "These runs were for 4 cuts of its faces together."]}}